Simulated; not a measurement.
{"series": "A free film of a compound in the phase polar orthorhombic (Pca2₁) with (101) faces, 8 layers of cations thick, with its lattice free, with 1 × (OH⁻ added on the polarisation's positive face and H⁺ added on its negative one) in the cell", "what_changes": "the compound", "about": "These values are gathered from the members' own records, and the series may have further members that aren't given here. A pair of members is compared in the methods that have both. The methods disagree on it if two put it in opposite orders, each by more than any stated margin, and it's otherwise too close to tell if one is within that margin. Signs are counted likewise. A percentage is null where the mean size is within the margin. Agreement between methods doesn't show that they're right.", "quantities": [{"quantity": "the mean surface energy of its two faces, against free H2O at 0 K, in J/m²", "methods_and_checks": ["Single points, in VASP unless another code is named, on r²SCAN+rVV10 structures that the learned potential PET-MAD searched, at 0 K with static nuclei. One-shot HSE06 is HSE06's energy and levels on r²SCAN+rVV10's orbitals, without self-consistency. It hasn't been checked against measurements. A search with twice the effort, from another seed, found a lower form, by over 0.02 J/m², in 3 of 34 films with an ending or moved ions that keep their phase. The largest gain was 0.09 J/m², or 8% of their mean surface energy. The records give the forms so found, but a film with no such start may have missed as much."], "members": [{"member": "HfO2", "r²SCAN+rVV10": 1.464, "r²SCAN": 1.263, "PBEsol": 1.163, "LDA": 1.278, "one-shot HSE06": 1.171, "HSE06": 1.167}, {"member": "ZrO2", "r²SCAN+rVV10": 1.319, "r²SCAN": 1.137, "PBEsol": 1.051, "LDA": 1.17, "one-shot HSE06": 1.07, "HSE06": 1.069}, {"member": "Hf0.5Zr0.5O2", "r²SCAN+rVV10": 1.376, "r²SCAN": 1.187, "PBEsol": 1.097, "LDA": 1.213, "one-shot HSE06": 1.111, "HSE06": 1.107}], "agreement": {"margin": 0.02, "all methods": {"on_each_member's_sign": {"agree": 3, "disagree": 0}, "on_each_pair's_order": {"agree": 3, "disagree": 0}}, "r²SCAN against r²SCAN+rVV10": {"on_each_member's_sign": {"agree": 3, "disagree": 0}, "on_each_pair's_order": {"agree": 3, "disagree": 0}, "mean_difference": -0.191, "mean_absolute_difference_as_percent_of_the_mean_size": 13.8, "mean_absolute_difference_in_changes_between_members_as_percent_of_their_mean_size": 13.1}, "PBEsol against r²SCAN+rVV10": {"on_each_member's_sign": {"agree": 3, "disagree": 0}, "on_each_pair's_order": {"agree": 3, "disagree": 0}, "mean_difference": -0.283, "mean_absolute_difference_as_percent_of_the_mean_size": 20.4, "mean_absolute_difference_in_changes_between_members_as_percent_of_their_mean_size": 22.8}, "LDA against r²SCAN+rVV10": {"on_each_member's_sign": {"agree": 3, "disagree": 0}, "on_each_pair's_order": {"agree": 3, "disagree": 0}, "mean_difference": -0.166, "mean_absolute_difference_as_percent_of_the_mean_size": 12.0, "mean_absolute_difference_in_changes_between_members_as_percent_of_their_mean_size": 25.5}, "one-shot HSE06 against r²SCAN+rVV10": {"on_each_member's_sign": {"agree": 3, "disagree": 0}, "on_each_pair's_order": {"agree": 3, "disagree": 0}, "mean_difference": -0.269, "mean_absolute_difference_as_percent_of_the_mean_size": 19.4, "mean_absolute_difference_in_changes_between_members_as_percent_of_their_mean_size": 30.3}, "HSE06 against r²SCAN+rVV10": {"on_each_member's_sign": {"agree": 3, "disagree": 0}, "on_each_pair's_order": {"agree": 3, "disagree": 0}, "mean_difference": -0.272, "mean_absolute_difference_as_percent_of_the_mean_size": 19.6, "mean_absolute_difference_in_changes_between_members_as_percent_of_their_mean_size": 32.4}}}, {"quantity": "the film's energy over the compound's usual crystal, against free H2O at 0 K, in meV per cation", "methods_and_checks": ["Single points, in VASP unless another code is named, on r²SCAN+rVV10 structures that the learned potential PET-MAD searched, at 0 K with static nuclei. One-shot HSE06 is HSE06's energy and levels on r²SCAN+rVV10's orbitals, without self-consistency. It hasn't been checked against measurements. A search with twice the effort, from another seed, found a lower form, by over 0.02 J/m², in 3 of 34 films with an ending or moved ions that keep their phase. The largest gain was 0.09 J/m², or 8% of their mean surface energy. The records give the forms so found, but a film with no such start may have missed as much."], "members": [{"member": "HfO2", "r²SCAN+rVV10": 460.4, "r²SCAN": 420.5, "PBEsol": 390.3, "LDA": 411.5, "one-shot HSE06": 404.5, "HSE06": 403.9}, {"member": "ZrO2", "r²SCAN+rVV10": 416.4, "r²SCAN": 378.8, "PBEsol": 356.4, "LDA": 378.7, "one-shot HSE06": 372.0, "HSE06": 371.9}, {"member": "Hf0.5Zr0.5O2", "r²SCAN+rVV10": 433.8, "r²SCAN": 395.4, "PBEsol": 370.3, "LDA": 391.5, "one-shot HSE06": 385.2, "HSE06": 384.5}], "agreement": {"margin": 3.0, "all methods": {"on_each_member's_sign": {"agree": 3, "disagree": 0}, "on_each_pair's_order": {"agree": 3, "disagree": 0}}, "r²SCAN against r²SCAN+rVV10": {"on_each_member's_sign": {"agree": 3, "disagree": 0}, "on_each_pair's_order": {"agree": 3, "disagree": 0}, "mean_difference": -38.6, "mean_absolute_difference_as_percent_of_the_mean_size": 8.8, "mean_absolute_difference_in_changes_between_members_as_percent_of_their_mean_size": 5.2}, "PBEsol against r²SCAN+rVV10": {"on_each_member's_sign": {"agree": 3, "disagree": 0}, "on_each_pair's_order": {"agree": 3, "disagree": 0}, "mean_difference": -64.5, "mean_absolute_difference_as_percent_of_the_mean_size": 14.8, "mean_absolute_difference_in_changes_between_members_as_percent_of_their_mean_size": 23.0}, "LDA against r²SCAN+rVV10": {"on_each_member's_sign": {"agree": 3, "disagree": 0}, "on_each_pair's_order": {"agree": 3, "disagree": 0}, "mean_difference": -43.0, "mean_absolute_difference_as_percent_of_the_mean_size": 9.8, "mean_absolute_difference_in_changes_between_members_as_percent_of_their_mean_size": 25.5}, "one-shot HSE06 against r²SCAN+rVV10": {"on_each_member's_sign": {"agree": 3, "disagree": 0}, "on_each_pair's_order": {"agree": 3, "disagree": 0}, "mean_difference": -49.6, "mean_absolute_difference_as_percent_of_the_mean_size": 11.4, "mean_absolute_difference_in_changes_between_members_as_percent_of_their_mean_size": 26.1}, "HSE06 against r²SCAN+rVV10": {"on_each_member's_sign": {"agree": 3, "disagree": 0}, "on_each_pair's_order": {"agree": 3, "disagree": 0}, "mean_difference": -50.1, "mean_absolute_difference_as_percent_of_the_mean_size": 11.5, "mean_absolute_difference_in_changes_between_members_as_percent_of_their_mean_size": 27.3}}}, {"quantity": "the film's gap, in eV", "methods_and_checks": ["Single points, in VASP unless another code is named, on r²SCAN+rVV10 structures that the learned potential PET-MAD searched, at 0 K with static nuclei. One-shot HSE06 is HSE06's energy and levels on r²SCAN+rVV10's orbitals, without self-consistency. The crystals' ionisation energies in HSE06, one-shot or self-consistent, against 9 from photoemission on oxides and GaN: 7% off on average (our mark is 10%), and 3 are too large in size; the changes between them are 71% off (mark 50%), and 24 of 27 go the right way. This missed our marks. A search with twice the effort, from another seed, found a lower form, by over 0.02 J/m², in 3 of 34 films with an ending or moved ions that keep their phase. The largest gain was 0.09 J/m², or 8% of their mean surface energy. The records give the forms so found, but a film with no such start may have missed as much. With hydrogen on the faces, the levels depend on which of several nearly tied arrangements is lowest. In 33 of our first 94 watered films with several forms, those within 0.1 eV of each other differed by over 0.5 eV in the vacuum's step, and by up to 1.9 eV, or 30% of an ionisation energy. One-shot gaps are wider than self-consistent ones by 10% in TiO2, 32% in CeO2, and within 5% of them in our other compounds that had both."], "members": [{"member": "HfO2", "r²SCAN+rVV10": 4.53, "one-shot HSE06": 5.64, "HSE06": 5.5}, {"member": "ZrO2", "r²SCAN+rVV10": 4.15, "one-shot HSE06": 5.35, "HSE06": 5.26}, {"member": "Hf0.5Zr0.5O2", "r²SCAN+rVV10": 4.37, "one-shot HSE06": 5.58, "HSE06": 5.51}], "agreement": {"margin": 0.05, "all methods": {"on_each_member's_sign": {"agree": 3, "disagree": 0}, "on_each_pair's_order": {"agree": 2, "disagree": 0, "too_close_to_tell": 1}}, "one-shot HSE06 against r²SCAN+rVV10": {"on_each_member's_sign": {"agree": 3, "disagree": 0}, "on_each_pair's_order": {"agree": 3, "disagree": 0}, "mean_difference": 1.17, "mean_absolute_difference_as_percent_of_the_mean_size": 27.0, "mean_absolute_difference_in_changes_between_members_as_percent_of_their_mean_size": 26.3}, "HSE06 against r²SCAN+rVV10": {"on_each_member's_sign": {"agree": 3, "disagree": 0}, "on_each_pair's_order": {"agree": 2, "disagree": 0, "too_close_to_tell": 1}, "mean_difference": 1.07, "mean_absolute_difference_as_percent_of_the_mean_size": 24.7, "mean_absolute_difference_in_changes_between_members_as_percent_of_their_mean_size": 44.7}}}, {"quantity": "the crystal's ionisation energy through the film's faces, as their mean, in eV", "methods_and_checks": ["Single points, in VASP unless another code is named, on r²SCAN+rVV10 structures that the learned potential PET-MAD searched, at 0 K with static nuclei. One-shot HSE06 is HSE06's energy and levels on r²SCAN+rVV10's orbitals, without self-consistency. The crystals' ionisation energies in HSE06, one-shot or self-consistent, against 9 from photoemission on oxides and GaN: 7% off on average (our mark is 10%), and 3 are too large in size; the changes between them are 71% off (mark 50%), and 24 of 27 go the right way. This missed our marks. A search with twice the effort, from another seed, found a lower form, by over 0.02 J/m², in 3 of 34 films with an ending or moved ions that keep their phase. The largest gain was 0.09 J/m², or 8% of their mean surface energy. The records give the forms so found, but a film with no such start may have missed as much. With hydrogen on the faces, the levels depend on which of several nearly tied arrangements is lowest. In 33 of our first 94 watered films with several forms, those within 0.1 eV of each other differed by over 0.5 eV in the vacuum's step, and by up to 1.9 eV, or 30% of an ionisation energy. One-shot gaps are wider than self-consistent ones by 10% in TiO2, 32% in CeO2, and within 5% of them in our other compounds that had both."], "members": [{"member": "HfO2", "r²SCAN+rVV10": 6.29, "one-shot HSE06": 7.04, "HSE06": 6.97}, {"member": "ZrO2", "r²SCAN+rVV10": 6.24, "one-shot HSE06": 6.98, "HSE06": 6.9}, {"member": "Hf0.5Zr0.5O2", "r²SCAN+rVV10": 6.24, "one-shot HSE06": 6.99, "HSE06": 6.91}], "agreement": {"margin": 0.05, "all methods": {"on_each_member's_sign": {"agree": 3, "disagree": 0}, "on_each_pair's_order": {"agree": 0, "disagree": 0, "too_close_to_tell": 3}}, "one-shot HSE06 against r²SCAN+rVV10": {"on_each_member's_sign": {"agree": 3, "disagree": 0}, "on_each_pair's_order": {"agree": 0, "disagree": 0, "too_close_to_tell": 3}, "mean_difference": 0.747, "mean_absolute_difference_as_percent_of_the_mean_size": 11.9, "mean_absolute_difference_in_changes_between_members_as_percent_of_their_mean_size": null}, "HSE06 against r²SCAN+rVV10": {"on_each_member's_sign": {"agree": 3, "disagree": 0}, "on_each_pair's_order": {"agree": 0, "disagree": 0, "too_close_to_tell": 3}, "mean_difference": 0.67, "mean_absolute_difference_as_percent_of_the_mean_size": 10.7, "mean_absolute_difference_in_changes_between_members_as_percent_of_their_mean_size": null}}}, {"quantity": "the mean strain of the free lattice, in per cent", "methods_and_checks": ["Single points, in VASP unless another code is named, on r²SCAN+rVV10 structures that the learned potential PET-MAD searched, at 0 K with static nuclei. One-shot HSE06 is HSE06's energy and levels on r²SCAN+rVV10's orbitals, without self-consistency. It hasn't been checked against measurements. A search with twice the effort, from another seed, found a lower form, by over 0.02 J/m², in 3 of 34 films with an ending or moved ions that keep their phase. The largest gain was 0.09 J/m², or 8% of their mean surface energy. The records give the forms so found, but a film with no such start may have missed as much."], "members": [{"member": "HfO2", "r²SCAN+rVV10": -0.95}, {"member": "ZrO2", "r²SCAN+rVV10": -0.98}, {"member": "Hf0.5Zr0.5O2", "r²SCAN+rVV10": -1.03}]}, {"quantity": "the vacuum's level beside the polarisation's negative face, over that beside its positive one, in eV", "methods_and_checks": ["Single points, in VASP unless another code is named, on r²SCAN+rVV10 structures that the learned potential PET-MAD searched, at 0 K with static nuclei. One-shot HSE06 is HSE06's energy and levels on r²SCAN+rVV10's orbitals, without self-consistency. It hasn't been checked against measurements. A search with twice the effort, from another seed, found a lower form, by over 0.02 J/m², in 3 of 34 films with an ending or moved ions that keep their phase. The largest gain was 0.09 J/m², or 8% of their mean surface energy. The records give the forms so found, but a film with no such start may have missed as much. With hydrogen on the faces, the levels depend on which of several nearly tied arrangements is lowest. In 33 of our first 94 watered films with several forms, those within 0.1 eV of each other differed by over 0.5 eV in the vacuum's step, and by up to 1.9 eV, or 30% of an ionisation energy."], "members": [{"member": "HfO2", "r²SCAN+rVV10": -0.01, "r²SCAN": -0.02, "PBEsol": 0.0, "LDA": 0.03}, {"member": "ZrO2", "r²SCAN+rVV10": 0.09, "r²SCAN": 0.08, "PBEsol": 0.09, "LDA": 0.12}, {"member": "Hf0.5Zr0.5O2", "r²SCAN+rVV10": 0.05, "r²SCAN": 0.05, "PBEsol": 0.07, "LDA": 0.1}], "agreement": {"margin": 0.05, "all methods": {"on_each_member's_sign": {"agree": 1, "disagree": 0, "too_close_to_tell": 2}, "on_each_pair's_order": {"agree": 2, "disagree": 0, "too_close_to_tell": 1}}, "r²SCAN against r²SCAN+rVV10": {"on_each_member's_sign": {"agree": 1, "disagree": 0, "too_close_to_tell": 2}, "on_each_pair's_order": {"agree": 2, "disagree": 0, "too_close_to_tell": 1}, "mean_difference": -0.00667, "mean_absolute_difference_as_percent_of_the_mean_size": null, "mean_absolute_difference_in_changes_between_members_as_percent_of_their_mean_size": 10.0}, "PBEsol against r²SCAN+rVV10": {"on_each_member's_sign": {"agree": 1, "disagree": 0, "too_close_to_tell": 2}, "on_each_pair's_order": {"agree": 2, "disagree": 0, "too_close_to_tell": 1}, "mean_difference": 0.01, "mean_absolute_difference_as_percent_of_the_mean_size": null, "mean_absolute_difference_in_changes_between_members_as_percent_of_their_mean_size": 20.0}, "LDA against r²SCAN+rVV10": {"on_each_member's_sign": {"agree": 1, "disagree": 0, "too_close_to_tell": 2}, "on_each_pair's_order": {"agree": 2, "disagree": 0, "too_close_to_tell": 1}, "mean_difference": 0.04, "mean_absolute_difference_as_percent_of_the_mean_size": null, "mean_absolute_difference_in_changes_between_members_as_percent_of_their_mean_size": 20.0}}}, {"quantity": "the polar shift in the film's middle, as a percentage of the crystal's", "methods_and_checks": ["Single points, in VASP unless another code is named, on r²SCAN+rVV10 structures that the learned potential PET-MAD searched, at 0 K with static nuclei. One-shot HSE06 is HSE06's energy and levels on r²SCAN+rVV10's orbitals, without self-consistency. It hasn't been checked against measurements. A search with twice the effort, from another seed, found a lower form, by over 0.02 J/m², in 3 of 34 films with an ending or moved ions that keep their phase. The largest gain was 0.09 J/m², or 8% of their mean surface energy. The records give the forms so found, but a film with no such start may have missed as much. With hydrogen on the faces, the levels depend on which of several nearly tied arrangements is lowest. In 33 of our first 94 watered films with several forms, those within 0.1 eV of each other differed by over 0.5 eV in the vacuum's step, and by up to 1.9 eV, or 30% of an ionisation energy."], "members": [{"member": "HfO2", "r²SCAN+rVV10": 116.0}, {"member": "ZrO2", "r²SCAN+rVV10": 118.0}, {"member": "Hf0.5Zr0.5O2", "r²SCAN+rVV10": 120.0}]}]}